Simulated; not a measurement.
{"formula": "Hf3Ga2Al4", "space_group": "C2/m", "property": "electric field gradients and quadrupole couplings", "method": {"name": "r²SCAN", "program": "dft", "known_error": "In our tests on 74 crystals, 83 quadrupole couplings of various elements lay typically 10% from the measured ones, and within 25% four times in five, though small ones can be far off."}, "notes": ["The gradients are for atoms at rest. Vzz is the tensor's principal value of largest size. A coupling is the size of eQVzz/h, for the isotope's tabulated quadrupole moment Q (Stone, IAEA, INDC(NDS)-0833, 2021). A site's number counts its element's sites in the structure's order.", "Spin–orbit coupling is left out, which can move the gradients at and beside Hf. In our tests it moved some heavy elements' by next to nothing, and Bi's in Bi₂Se₃ by over half."], "caution": "Some of these results are doubtful; see the notes after them.", "values": {"sites": {"Hf1": {"Vzz_1e21_V_per_m2": -17.3, "asymmetry": 0.4, "isotope": "177Hf", "quadrupole_coupling_size_MHz": 1413, "highest_NQR_line_MHz": 298}, "Hf2": {"Vzz_1e21_V_per_m2": -18.7, "asymmetry": 0.26, "isotope": "177Hf", "quadrupole_coupling_size_MHz": 1527, "highest_NQR_line_MHz": 325}, "Ga": {"Vzz_1e21_V_per_m2": 6.43, "asymmetry": 0.16, "isotope": "69Ga", "quadrupole_coupling_size_MHz": 26.6, "highest_NQR_line_MHz": 13.3}, "Al1": {"Vzz_1e21_V_per_m2": -1.28, "asymmetry": 0.86, "Vzz_axis": "at 73° to its shortest bond (to Ga)", "isotope": "27Al", "quadrupole_coupling_size_MHz": 4.55, "highest_NQR_line_MHz": 1.23}, "Al2": {"Vzz_1e21_V_per_m2": 2.58, "asymmetry": 0.6, "Vzz_axis": "at 42° to its shortest bond (to Ga)", "isotope": "27Al", "quadrupole_coupling_size_MHz": 9.15, "highest_NQR_line_MHz": 2.59}}}, "structure": {"cell": {"a": 13.822, "b": 4.137, "c": 6.106, "beta": 114.86}, "sites": [["Hf", "2a", 0, 0, 0], ["Hf", "4i", 0.1281, 0, 0.5501], ["Ga", "4i", 0.3544, 0, 0.7549], ["Al", "4i", 0.2243, 0, 0.1109], ["Al", "4i", 0.4532, 0, 0.2557]], "relaxed_in": "r²SCAN", "starting_structure": "a calculated one from the Alexandria database"}, "ground_state": {"method": "r²SCAN", "program": "dft", "energy_above_hull_meV_per_atom": 105, "magnetic_order": "none"}, "notes_on_the_results": {"notes": ["By Löwdin's projections, Al1's p orbital along the axis of Vzz holds 0.78 electrons, and the two across it 0.67 each on average; Al2's p orbital along the axis of Vzz holds 0.63 electrons, and the two across it 0.80 each on average. These counts move charge from anions to cations, so they compare only between sites with like neighbours, and to about 0.03 electron. In our tests an imbalance of under 0.2 electron followed the gradient poorly.", "At Hf1, Hf2 and Ga, a coarser mesh of k-points may change the gradient by up to a quarter, or by 0.04 × 10²¹ V/m² where it is small.", "Where the asymmetry is near 1, Vzz's sign and axis say little."]}, "run_times": {"this_property": ["r²SCAN single point with electric field gradients, 2 runs (9 atoms): 18 s (2,560 k-points) and 22 s (1,125 k-points) on 16 vCPUs.", "r²SCAN single point (9 atoms, 560 k-points): 19 s on 16 vCPUs (Intel Xeon).", "Together these used 16 vCPU-minutes."]}}